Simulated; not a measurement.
{"series": "The ions of MH(vinyl)2, in the gas", "what_changes": "the central atom, M", "about": "These values are gathered from the members' own records, and the series may have further members that aren't given here. A pair of members is compared in the methods that have both. The methods disagree on it if two put it in opposite orders, each by more than any stated margin, and it's otherwise too close to tell if one is within that margin. Signs are counted likewise. A percentage is null where the mean size is within the margin. Agreement between methods doesn't show that they're right.", "quantities": [{"quantity": "the vertical ionisation energy, in eV", "methods_and_checks": ["Single points in PySCF, in a triple-zeta basis with diffuse functions (quadruple zeta for CCSD(T)), on ωB97X-D3(BJ) structures, with a shared spin–orbit shift and, unless the value is vertical, zero-point energy. A member may never have been made. The check that follows covers only the members that are marked as within it. On 24 measured vertical ionisation energies of transition metals' compounds (d⁰ and d¹⁰ halides and oxides, metallocenes and two carbonyls), ωB97M-V is off by a mean of 0.22 eV (2.3%), which passes the limit of 5% that was set beforehand, as do its trends."], "members": [{"member": "ScH(vinyl)2", "note": "ScH(vinyl)2 has 2 further Sc–C contacts at a bonding distance (2.46 Å) and 2 further Sc–H contacts at a bonding distance (2.19 Å).", "ωB97M-V": 9.32, "PBE0-D3(BJ)": 8.9, "r²SCAN-D4": 8.65, "B2GP-PLYP-D3(BJ)": 9.21, "CCSD(T)": 9.29}, {"member": "YH(vinyl)2", "note": "YH(vinyl)2 has 2 further Y–C contacts at a bonding distance (2.62 Å) and 2 further Y–H contacts at a bonding distance (2.32, 2.33 Å).", "ωB97M-V": 9.0, "PBE0-D3(BJ)": 8.54, "r²SCAN-D4": 8.27, "B2GP-PLYP-D3(BJ)": 8.83, "CCSD(T)": 8.91}, {"member": "LaH(vinyl)2", "note": "LaH(vinyl)2 has 2 further La–C contacts at a bonding distance (2.77 Å) and 2 further La–H contacts at a bonding distance (2.44 Å).", "ωB97M-V": 8.5, "PBE0-D3(BJ)": 8.13, "r²SCAN-D4": 7.87, "B2GP-PLYP-D3(BJ)": 8.26, "CCSD(T)": 8.34}], "agreement": {"margin": 0.05, "all methods": {"on_each_member's_sign": {"agree": 3, "disagree": 0}, "on_each_pair's_order": {"agree": 3, "disagree": 0}}, "PBE0-D3(BJ) against ωB97M-V": {"on_each_member's_sign": {"agree": 3, "disagree": 0}, "on_each_pair's_order": {"agree": 3, "disagree": 0}, "mean_difference": -0.417, "mean_absolute_difference_as_percent_of_the_mean_size": 4.7, "mean_absolute_difference_in_changes_between_members_as_percent_of_their_mean_size": 11.0}, "r²SCAN-D4 against ωB97M-V": {"on_each_member's_sign": {"agree": 3, "disagree": 0}, "on_each_pair's_order": {"agree": 3, "disagree": 0}, "mean_difference": -0.677, "mean_absolute_difference_as_percent_of_the_mean_size": 7.6, "mean_absolute_difference_in_changes_between_members_as_percent_of_their_mean_size": 12.2}, "B2GP-PLYP-D3(BJ) against ωB97M-V": {"on_each_member's_sign": {"agree": 3, "disagree": 0}, "on_each_pair's_order": {"agree": 3, "disagree": 0}, "mean_difference": -0.173, "mean_absolute_difference_as_percent_of_the_mean_size": 1.9, "mean_absolute_difference_in_changes_between_members_as_percent_of_their_mean_size": 15.9}, "CCSD(T) against ωB97M-V": {"on_each_member's_sign": {"agree": 3, "disagree": 0}, "on_each_pair's_order": {"agree": 3, "disagree": 0}, "mean_difference": -0.0933, "mean_absolute_difference_as_percent_of_the_mean_size": 1.0, "mean_absolute_difference_in_changes_between_members_as_percent_of_their_mean_size": 15.9}}}, {"quantity": "the adiabatic ionisation energy, in eV", "methods_and_checks": ["Single points in PySCF, in a triple-zeta basis with diffuse functions (quadruple zeta for CCSD(T)), on ωB97X-D3(BJ) structures, with a shared spin–orbit shift and, unless the value is vertical, zero-point energy. A member may never have been made. Each ion has the lowest form that any start reached. Other isomers weren't searched for, and may lie lower. The check that follows covers only the members that are marked as within it. On 23 measured adiabatic ionisation energies of transition metals' compounds (small oxides, carbonyls, Cp compounds and three monofluorides), ωB97M-V is off by a mean of 0.22 eV (2.9%), which passes the limit of 5% that was set beforehand, as do its trends."], "members": [{"member": "ScH(vinyl)2", "note": "ScH(vinyl)2 has 2 further Sc–C contacts at a bonding distance (2.46 Å) and 2 further Sc–H contacts at a bonding distance (2.19 Å). ScH(vinyl)2⁺ has 1 new C–C contact at a bonding distance (1.43 Å). So this value isn't comparable with an intact ion's.", "ωB97M-V": 5.87, "PBE0-D3(BJ)": 5.57, "r²SCAN-D4": 5.64, "B2GP-PLYP-D3(BJ)": 5.89, "CCSD(T)": 6.05}, {"member": "YH(vinyl)2", "note": "YH(vinyl)2 has 2 further Y–C contacts at a bonding distance (2.62 Å) and 2 further Y–H contacts at a bonding distance (2.32, 2.33 Å). YH(vinyl)2⁺ has 1 new C–C contact at a bonding distance (1.43 Å). So this value isn't comparable with an intact ion's.", "ωB97M-V": 5.57, "PBE0-D3(BJ)": 5.22, "r²SCAN-D4": 5.27, "B2GP-PLYP-D3(BJ)": 5.5, "CCSD(T)": 5.65}, {"member": "LaH(vinyl)2", "note": "LaH(vinyl)2 has 2 further La–C contacts at a bonding distance (2.77 Å) and 2 further La–H contacts at a bonding distance (2.44 Å). LaH(vinyl)2⁺ has 1 new C–C contact at a bonding distance (1.42 Å). So this value isn't comparable with an intact ion's.", "ωB97M-V": 5.05, "PBE0-D3(BJ)": 4.73, "r²SCAN-D4": 4.78, "B2GP-PLYP-D3(BJ)": 4.94, "CCSD(T)": 5.06}], "agreement": {"margin": 0.05, "all methods": {"on_each_member's_sign": {"agree": 3, "disagree": 0}, "on_each_pair's_order": {"agree": 3, "disagree": 0}}, "PBE0-D3(BJ) against ωB97M-V": {"on_each_member's_sign": {"agree": 3, "disagree": 0}, "on_each_pair's_order": {"agree": 3, "disagree": 0}, "mean_difference": -0.323, "mean_absolute_difference_as_percent_of_the_mean_size": 5.9, "mean_absolute_difference_in_changes_between_members_as_percent_of_their_mean_size": 6.1}, "r²SCAN-D4 against ωB97M-V": {"on_each_member's_sign": {"agree": 3, "disagree": 0}, "on_each_pair's_order": {"agree": 3, "disagree": 0}, "mean_difference": -0.267, "mean_absolute_difference_as_percent_of_the_mean_size": 4.9, "mean_absolute_difference_in_changes_between_members_as_percent_of_their_mean_size": 8.5}, "B2GP-PLYP-D3(BJ) against ωB97M-V": {"on_each_member's_sign": {"agree": 3, "disagree": 0}, "on_each_pair's_order": {"agree": 3, "disagree": 0}, "mean_difference": -0.0533, "mean_absolute_difference_as_percent_of_the_mean_size": 1.2, "mean_absolute_difference_in_changes_between_members_as_percent_of_their_mean_size": 15.9}, "CCSD(T) against ωB97M-V": {"on_each_member's_sign": {"agree": 3, "disagree": 0}, "on_each_pair's_order": {"agree": 3, "disagree": 0}, "mean_difference": 0.09, "mean_absolute_difference_as_percent_of_the_mean_size": 1.6, "mean_absolute_difference_in_changes_between_members_as_percent_of_their_mean_size": 20.7}}}, {"quantity": "the adiabatic electron affinity, in eV", "methods_and_checks": ["Single points in PySCF, in a triple-zeta basis with diffuse functions (quadruple zeta for CCSD(T)), on ωB97X-D3(BJ) structures, with a shared spin–orbit shift and, unless the value is vertical, zero-point energy. A member may never have been made. Each ion has the lowest form that any start reached. Other isomers weren't searched for, and may lie lower. The check that follows covers only the members that are marked as within it. On 36 measured adiabatic electron affinities of transition metals' compounds (mostly oxides and carbonyls, with only two halides), ωB97M-V is off by a mean of 0.20 eV (9.8%), which passes the limit of 12% that was set beforehand, as do its trends."], "members": [{"member": "ScH(vinyl)2", "note": "ScH(vinyl)2 has 2 further Sc–C contacts at a bonding distance (2.46 Å) and 2 further Sc–H contacts at a bonding distance (2.19 Å).", "ωB97M-V": 0.44, "PBE0-D3(BJ)": 0.46, "r²SCAN-D4": 0.45, "B2GP-PLYP-D3(BJ)": 0.37, "CCSD(T)": 0.32}, {"member": "YH(vinyl)2", "note": "YH(vinyl)2 has 2 further Y–C contacts at a bonding distance (2.62 Å) and 2 further Y–H contacts at a bonding distance (2.32, 2.33 Å).", "ωB97M-V": 0.38, "PBE0-D3(BJ)": 0.57, "r²SCAN-D4": 0.6, "B2GP-PLYP-D3(BJ)": 0.5, "CCSD(T)": 0.56}, {"member": "LaH(vinyl)2", "note": "LaH(vinyl)2 has 2 further La–C contacts at a bonding distance (2.77 Å) and 2 further La–H contacts at a bonding distance (2.44 Å).", "ωB97M-V": 0.43, "PBE0-D3(BJ)": 0.57, "r²SCAN-D4": 0.58, "B2GP-PLYP-D3(BJ)": 0.55, "CCSD(T)": 0.6}], "agreement": {"margin": 0.05, "all methods": {"on_each_member's_sign": {"agree": 3, "disagree": 0}, "on_each_pair's_order": {"agree": 0, "disagree": 1, "too_close_to_tell": 2}}, "PBE0-D3(BJ) against ωB97M-V": {"on_each_member's_sign": {"agree": 3, "disagree": 0}, "on_each_pair's_order": {"agree": 0, "disagree": 1, "too_close_to_tell": 2}, "mean_difference": 0.117, "mean_absolute_difference_as_percent_of_the_mean_size": 28.0, "mean_absolute_difference_in_changes_between_members_as_percent_of_their_mean_size": null}, "r²SCAN-D4 against ωB97M-V": {"on_each_member's_sign": {"agree": 3, "disagree": 0}, "on_each_pair's_order": {"agree": 0, "disagree": 1, "too_close_to_tell": 2}, "mean_difference": 0.127, "mean_absolute_difference_as_percent_of_the_mean_size": 30.4, "mean_absolute_difference_in_changes_between_members_as_percent_of_their_mean_size": null}, "B2GP-PLYP-D3(BJ) against ωB97M-V": {"on_each_member's_sign": {"agree": 3, "disagree": 0}, "on_each_pair's_order": {"agree": 0, "disagree": 1, "too_close_to_tell": 2}, "mean_difference": 0.0567, "mean_absolute_difference_as_percent_of_the_mean_size": 24.8, "mean_absolute_difference_in_changes_between_members_as_percent_of_their_mean_size": null}, "CCSD(T) against ωB97M-V": {"on_each_member's_sign": {"agree": 3, "disagree": 0}, "on_each_pair's_order": {"agree": 0, "disagree": 1, "too_close_to_tell": 2}, "mean_difference": 0.0767, "mean_absolute_difference_as_percent_of_the_mean_size": 37.6, "mean_absolute_difference_in_changes_between_members_as_percent_of_their_mean_size": null}}}, {"quantity": "the peak of the total cross section for ionisation by electrons, in Å²", "methods_and_checks": ["The binary-encounter-Bethe (BEB) model, on PySCF's Hartree–Fock orbitals with its threshold moved to DFT's ionisation energy, or on G₀W₀'s levels from ωB97X-D3(BJ). Both have core potentials beyond Ne. On 1 measured peak cross section of a transition metal's compound, BEB on Hartree–Fock's levels is off by 0.30 Å² (2.0%), but that is too few to judge."], "members": [{"member": "ScH(vinyl)2", "note": "ScH(vinyl)2 has 2 further Sc–C contacts at a bonding distance (2.46 Å) and 2 further Sc–H contacts at a bonding distance (2.19 Å).", "BEB on Hartree–Fock's levels": 13.8, "BEB on G₀W₀'s levels": 15.2}, {"member": "YH(vinyl)2", "note": "YH(vinyl)2 has 2 further Y–C contacts at a bonding distance (2.62 Å) and 2 further Y–H contacts at a bonding distance (2.32, 2.33 Å).", "BEB on Hartree–Fock's levels": 14.8, "BEB on G₀W₀'s levels": 16.3}, {"member": "LaH(vinyl)2", "note": "LaH(vinyl)2 has 2 further La–C contacts at a bonding distance (2.77 Å) and 2 further La–H contacts at a bonding distance (2.44 Å).", "BEB on Hartree–Fock's levels": 16.4, "BEB on G₀W₀'s levels": 18.2}], "agreement": {"BEB on G₀W₀'s levels against BEB on Hartree–Fock's levels": {"on_each_member's_sign": {"agree": 3, "disagree": 0}, "on_each_pair's_order": {"agree": 3, "disagree": 0}, "mean_difference": 1.57, "mean_absolute_difference_as_percent_of_the_mean_size": 10.4, "mean_absolute_difference_in_changes_between_members_as_percent_of_their_mean_size": 15.4}}}, {"quantity": "the mean static electronic polarisability, in Å³", "methods_and_checks": ["ωB97M-V without its VV10 term, in PySCF, with all electrons in x2c-TZVPPall and diffuse functions. The polarisability is the electronic part alone, from the dipole in small static fields. The check that follows covers only the members that are marked as within it. On 16 measured polarisabilities (of hydrides, halides, three metallocenes and OsO4), ωB97M-V is off by a mean of 0.31 Å³ (3.6%), which passes the limit of 6% that was set beforehand, as do its trends."], "members": [{"member": "ScH(vinyl)2", "note": "ScH(vinyl)2 has 2 further Sc–C contacts at a bonding distance (2.46 Å) and 2 further Sc–H contacts at a bonding distance (2.19 Å).", "ωB97M-V": 12.8}, {"member": "YH(vinyl)2", "note": "YH(vinyl)2 has 2 further Y–C contacts at a bonding distance (2.62 Å) and 2 further Y–H contacts at a bonding distance (2.32, 2.33 Å).", "ωB97M-V": 13.6}, {"member": "LaH(vinyl)2", "note": "LaH(vinyl)2 has 2 further La–C contacts at a bonding distance (2.77 Å) and 2 further La–H contacts at a bonding distance (2.44 Å).", "ωB97M-V": 15.0}]}]}